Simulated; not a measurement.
{"formula": "GeSiO4", "space_group": "I-4", "property": "orbital make-up of the electronic states", "method": {"name": "r²SCAN, with Löwdin's projections of the states", "program": "our DFT code", "known_error": "In our tests on 61 crystals, our DFT code and VASP agreed within 0.05 eV on a centre and 1 point on a share nine times in ten, but another choice of orbitals often changes a share by 10 to 60% of itself, and typically moves a centre by 0.1 eV, or by 0.3 for an early metal's d and 0.7 for a metal's p."}, "notes": ["Our DFT code projects the states on free atoms' orbitals, made orthogonal by Löwdin's method, and our own script averages over energy, so counts and shares are approximate.", "A shell's centre is the mean energy of the middle 80% of its filled states, over all its element's atoms, and its marks are the means around their 10% and 90% points. Its count includes its share of the bonds, so a formally empty shell has one too.", "What a shell has below the lowest energy that is counted, as in the 2s bands of N, O and F, is left out, so its count can be short.", "Energies are from the valence-band top, and states are counted down to −12 eV, or −17 for Ge 4s. A shell may have gaps between its marks, so its centre is a mean and needn't be a level. Weight in a distant band can pull a mark far out, and the centre too.", "The shares of the highest filled and the lowest empty state are means over any states that are degenerate with them. Those within 0.3 eV can differ, since a flatter band nearby can outweigh that state.", "The remaining notes are on the crystal's structure and ground state.", "The gap in r²SCAN is typically 20 to 30% too narrow, by our tests."], "caution": "Some of these results are doubtful; see the notes after them.", "structure": {"cell": {"a": 4.965, "c": 7.439}, "sites": [["Ge", "2a", 0, 0, 0], ["Si", "2c", 0, 0.5, 0.25], ["O", "8g", 0.1288, 0.2606, 0.1294]], "relaxed_in": "r²SCAN", "starting_structure": "a calculated one from the Alexandria database"}, "values": {"filled_shells": {"Ge 4s": {"electrons_per_atom": 0.5, "centre_eV": -7.59, "lower_mark_eV": -8.4, "upper_mark_eV": -4.9}, "Ge 4p": {"electrons_per_atom": 1.0, "centre_eV": -4.05, "lower_mark_eV": -5.8, "upper_mark_eV": -1.5}, "Si 3p": {"electrons_per_atom": 0.9, "centre_eV": -3.63, "lower_mark_eV": -6.1, "upper_mark_eV": -1.4}, "O 2p": {"electrons_per_atom": 5.1, "centre_eV": -1.98, "lower_mark_eV": -5.9, "upper_mark_eV": -0.1}}, "shares_within_0.3_eV_of_the_valence_band_top_percent": {"O 2p": 97, "Ge 4p": 1, "the rest": 2}, "shares_within_0.3_eV_of_the_conduction_band_bottom_percent": {"Ge 4s": 36, "O 2p": 12, "Ge 4p": 2, "Si 3p": 2, "the rest": 48}, "shares_of_the_highest_filled_state_percent": {"O 2p": 98, "the rest": 2}, "shares_of_the_lowest_empty_state_percent": {"Ge 4s": 37, "O 2p": 11, "the rest": 51}}, "ground_state": {"method": "r²SCAN", "program": "our DFT code", "energy_above_hull_meV_per_atom": 50, "magnetic_order": "none"}, "notes_on_the_results": {"notes": ["The rest of the states lies in shells that aren't named, such as most elements' outer s, or in no orbital, as between the atoms. At the conduction-band bottom it is so large that the named shells are a poor description."]}, "run_times": {"this_property": ["Our DFT code, r²SCAN single point with density of states (6 atoms, 7×7×7 k-mesh, 15×15×15 k-mesh for the density of states): 11 s on 16 vCPUs (AMD EPYC)."]}}